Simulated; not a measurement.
{"formula": "Mg4Pt5Al", "space_group": "P4/mmm", "property": "orbital make-up of the electronic states", "method": {"name": "r²SCAN, with Löwdin's projections of the states", "program": "our DFT code", "known_error": "In our tests on 61 crystals, our DFT code and VASP agreed within 0.05 eV on a centre and 1 point on a share nine times in ten, but another choice of orbitals often changes a share by 10 to 60% of itself, and typically moves a centre by 0.1 eV, or by 0.3 for an early metal's d and 0.7 for a metal's p."}, "notes": ["Our DFT code projects the states on free atoms' orbitals, made orthogonal by Löwdin's method, and our own script averages over energy, so counts and shares are approximate.", "A shell's centre is the mean energy of the middle 80% of its filled states, over all its element's atoms, and its marks are the means around their 10% and 90% points. Its count includes its share of the bonds, so a formally empty shell has one too.", "Energies are from the Fermi level, and states are counted down to −12 eV, or −17 for Al 3p. A shell may have gaps between its marks, so its centre is a mean and needn't be a level. Weight in a distant band can pull a mark far out, and the centre too.", "Densities of states are of both spins, and are converged to about 5%, except beside narrow peaks and in dips. Those at the Fermi level are averaged over about 0.1 eV, so beside a steep edge they take in its tail.", "These states are calculated without spin–orbit coupling, which would split Pt 5d."], "caution": "Some of these results are doubtful; see the notes after them.", "values": {"filled_shells": {"Pt 5d": {"electrons_per_atom": 9.3, "centre_eV": -3.6, "lower_mark_eV": -5.5, "upper_mark_eV": -1.9}, "Al 3p": {"electrons_per_atom": 2.4, "centre_eV": -5.09, "lower_mark_eV": -8.8, "upper_mark_eV": -1.0}}, "states_at_the_fermi_level_per_eV_per_atom": 0.26, "mean_states_per_eV_per_atom_in_ranges_from_the_fermi_level": {"−1.5 to 0 eV": 0.28, "−0.3 to 0 eV": 0.24, "0 to 0.3 eV": 0.23, "0 to 1.5 eV": 0.27}, "shares_at_the_fermi_level_percent": {"Pt 5d": 38, "Al 3p": 11, "the rest": 51}, "states_at_the_fermi_level_per_eV_per_atom_of_its_element": {"Pt 5d": 0.2, "Al 3p": 0.28}}, "structure": {"cell": {"a": 2.951, "c": 17.533}, "sites": [["Mg", "2g", 0, 0, 0.1008], ["Mg", "2g", 0, 0, 0.3021], ["Pt", "1c", 0.5, 0.5, 0], ["Pt", "2h", 0.5, 0.5, 0.2016], ["Pt", "2h", 0.5, 0.5, 0.411], ["Al", "1b", 0, 0, 0.5]], "relaxed_in": "r²SCAN", "starting_structure": "a calculated one from the Open Quantum Materials Database"}, "ground_state": {"method": "r²SCAN", "program": "our DFT code", "energy_above_hull_meV_per_atom": 8, "magnetic_order": "none"}, "notes_on_the_results": {"notes": ["Within 1.5 eV of the Fermi level the density of states, per eV and atom and averaged over about 0.1 eV, is highest (0.48) at the lower end of that range. Within 1.5 eV of the Fermi level it is lowest (0.21) at −0.35 eV.", "The rest of the states lies in shells that aren't named, such as most elements' outer s, or in no orbital, as between the atoms. At the Fermi level it is so large that the named shells are a poor description. Most metals' empty p shells aren't projected on, so their neighbours' counts and shares take in part of that weight."]}, "run_times": {"this_property": ["Our DFT code, r²SCAN single point with density of states (10 atoms, 432 k-points, 1,936-point k-mesh for the density of states): 19 s on 16 vCPUs (AMD EPYC)."]}}